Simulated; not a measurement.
{"formula": "CaReO4Cl·2H2O", "space_group": "Cmcm", "property": "band gap", "method": {"name": "HSE06, without phonons or spin–orbit coupling, but for the values that name the coupling", "program": "dft"}, "notes": ["HSE06's band edges were sought on its k-mesh, at points where the ground state's bands lie at or near their edges, and where its own levels pointed to a narrower gap. So a place that symmetry doesn't fix is usually taken from those bands, and is only rough.", "The change that spin–orbit coupling makes to the gap is from HSE06 made self-consistent with it.", "Coordinates of k are in the reciprocal axes of the conventional cell."], "structure": {"cell": {"a": 7.033, "b": 14.19, "c": 6.653}, "sites": [["Ca", "4c", 0, 0.091, 0.25], ["Re", "4c", 0, 0.742, 0.25], ["O", "8e", 0.2024, 0, 0], ["O", "8f", 0, 0.1853, 0.5424], ["O", "8g", 0.1989, 0.6711, 0.25], ["H", "16h", 0.2101, 0.4556, 0.0658], ["Cl", "4c", 0, 0.3848, 0.25]], "relaxed_in": "r²SCAN", "starting_structure": "a measured one from the Crystallography Open Database"}, "values": {"band_gap_eV": 4.59, "gap_type": "indirect", "valence_top_at": "near k = (0.34, 0, 0.34)", "conduction_bottom_at": "zone-boundary point k = (0, 1, 0)", "least_direct_gap_eV": 4.73, "least_direct_gap_at": "zone-boundary point k = (0, 1, 0)", "band_gap_with_spin_orbit_eV": 4.57, "least_direct_gap_with_spin_orbit_eV": 4.68}, "ground_state": {"method": "r²SCAN", "program": "dft", "energy_above_hull_meV_per_atom": 0, "band_gap_eV": 3.68, "band_gap_with_spin_orbit_eV": 3.65, "magnetic_order": "none"}, "notes_on_the_results": {"on_the_method": {"known_error": "In our tests on 35 oxides of early transition metals to which it gave over 4 eV, HSE06's gap was always wider than the measured one, mostly an edge of absorption, by 1.0 eV on average."}}, "run_times": {"this_property": ["HSE06 single point with band energies, 2 runs (26 atoms, 3×3×3 k-mesh): 22 s (bands at 2 k-points) and 29 s (bands at 7 k-points) on 16 vCPUs (AMD EPYC).", "HSE06+SOC single point with band energies (26 atoms, 3×3×3 k-mesh, bands at 2 k-points): 2.4 min on 32 vCPUs (AMD EPYC).", "Together these used 91 vCPU-minutes."]}}